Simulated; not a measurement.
{"formula": "SrAuF4", "space_group": "I4/mcm", "property": "Bader charges", "method": {"name": "r²SCAN, with Bader's analysis of the density", "program": "our DFT code", "known_error": "In our tests on over 100 crystals, our DFT code's and VASP's mean charges of an element differed by 0.01 e in the median, and by about 0.3 e at most, in perchlorates, where our DFT code's match a calculation with all the electrons."}, "notes": ["A Bader charge is not an oxidation state: in a salt it's usually smaller, and in an alloy it also counts how the atoms share the space.", "Our own script averages the atoms' charges, and gives any maximum of the density on a bond between two like atoms of a non-metal or metalloid to those atoms.", "The values leave out spin–orbit coupling.", "The remaining notes are on the crystal's structure and ground state.", "With spin–orbit coupling a gap in r²SCAN is usually too narrow, so it needn't be nearer the real one than the gap without.", "r²SCAN can choose the wrong magnetic order, or give one to a crystal that really has none."], "caution": "The crystal's structure or ground state is in some doubt; see the notes after the results.", "values": {"mean_charges_e": {"Sr": 1.74, "Au": 1.18, "F": -0.73}, "mean_basin_volumes_Å3": {"Sr": 16.3, "Au": 20.1, "F": 14.4}}, "structure": {"cell": {"a": 5.825, "c": 11.212}, "sites": [["Sr", "4a", 0, 0, 0.25], ["Au", "4d", 0, 0.5, 0], ["F", "16l", 0.181, 0.681, 0.1336]], "relaxed_in": "r²SCAN", "starting_structure": "a calculated one from the Alexandria database"}, "ground_state": {"method": "r²SCAN", "program": "our DFT code", "energy_above_hull_meV_per_atom": 56, "magnetic_order": "antiferromagnetic"}, "notes_on_the_results": {"notes": ["The remaining notes are on the crystal's structure and ground state.", "Without a U, the gap in r²SCAN of a compound with moments on an open d shell can be several times too narrow."]}, "run_times": {"this_property": ["Our DFT code, r²SCAN single point with Bader charges (24 atoms, 100 k-points, spin-polarised): 19 s on 16 vCPUs (AMD EPYC)."]}}